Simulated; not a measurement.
{"formula": "BaScMgSn2", "space_group": "I-4m2", "property": "orbital make-up of the electronic states", "method": {"name": "r²SCAN, with Löwdin's projections of the states", "program": "our DFT code", "known_error": "In our tests on 61 crystals, our DFT code and VASP agreed within 0.05 eV on a centre and 1 point on a share nine times in ten, but another choice of orbitals often changes a share by 10 to 60% of itself, and typically moves a centre by 0.1 eV, or by 0.3 for an early metal's d and 0.7 for a metal's p."}, "notes": ["Our DFT code projects the states on free atoms' orbitals, made orthogonal by Löwdin's method, and our own script averages over energy, so counts and shares are approximate.", "A shell's centre is the mean energy of the middle 80% of its filled states, over all its element's atoms, and its marks are the means around their 10% and 90% points. Its count includes its share of the bonds, so a formally empty shell has one too.", "Energies are from the Fermi level, and states are counted down to −17 eV. A shell may have gaps between its marks, so its centre is a mean and needn't be a level. Weight in a distant band can pull a mark far out, and the centre too.", "Densities of states are of both spins, and are converged to about 5%, except beside narrow peaks and in dips. Those at the Fermi level are averaged over about 0.1 eV, so beside a steep edge they take in its tail.", "The rest of the states lies in shells that aren't named, such as most elements' outer s, or in no orbital, as between the atoms. Most metals' empty p shells aren't projected on, so their neighbours' counts and shares take in part of that weight.", "The empty d shell of Ba is projected on for the shares, and not for the counts.", "The d shells of Ba and Sc are wide enough to take in part of the neighbours' states, so their weight in the filled states and at the Fermi level can be too high.", "These states are calculated without spin–orbit coupling, which would split Ba 5p and Sn 5p."], "caution": "The crystal's structure or ground state is in some doubt; see the notes after the results.", "values": {"filled_shells": {"Ba 5p": {"electrons_per_atom": 6.0, "centre_eV": -13.92, "lower_mark_eV": -14.0, "upper_mark_eV": -13.8}, "Sc 3d": {"electrons_per_atom": 1.8, "centre_eV": -1.31, "lower_mark_eV": -4.5, "upper_mark_eV": -0.1}, "Sn 5s": {"electrons_per_atom": 1.6, "centre_eV": -7.37, "lower_mark_eV": -8.3, "upper_mark_eV": -4.7}, "Sn 5p": {"electrons_per_atom": 3.8, "centre_eV": -1.95, "lower_mark_eV": -4.1, "upper_mark_eV": -0.8}}, "states_at_the_fermi_level_per_eV_per_atom": 0.68, "mean_states_per_eV_per_atom_in_ranges_from_the_fermi_level": {"−1.5 to 0 eV": 0.63, "−0.3 to 0 eV": 0.6, "0 to 0.3 eV": 0.51, "0 to 1.5 eV": 0.68}, "shares_at_the_fermi_level_percent": {"Sc 3d": 37, "Sn 5p": 29, "Ba 5d": 20, "Sn 5s": 4, "the rest": 10}, "states_at_the_fermi_level_per_eV_per_atom_of_its_element": {"Ba 5d": 0.69, "Sc 3d": 1.25, "Sn 5s": 0.066, "Sn 5p": 0.49}}, "structure": {"cell": {"a": 4.861, "c": 12.755}, "sites": [["Ba", "2a", 0, 0, 0], ["Sc", "2c", 0, 0.5, 0.25], ["Mg", "2d", 0, 0.5, 0.75], ["Sn", "4e", 0, 0, 0.3797]], "relaxed_in": "r²SCAN", "starting_structure": "a calculated one from the Alexandria database"}, "ground_state": {"method": "r²SCAN", "program": "our DFT code", "energy_above_hull_meV_per_atom": 49, "magnetic_order": "ferromagnetic", "kind_of_order_is_decided_in_this_method": false}, "notes_on_the_results": {"notes": ["Within 1.5 eV of the Fermi level the density of states, per eV and atom and averaged over about 0.1 eV, is highest (1.85) at the upper end of that range. Within 1.5 eV of the Fermi level it is lowest (0.10) at −0.45 eV.", "The remaining notes are on the crystal's structure and ground state.", "The magnetic order is undecided, since the lowest states are too close to rank with confidence. DFT often gives a metal weak moments that the real one lacks, so this one's may not be real."]}, "run_times": {"this_property": ["Our DFT code, r²SCAN single point with density of states, 2 runs (5 atoms, 8×8×8 k-mesh, 15×15×15 k-mesh for the density of states, spin-polarised): 58 to 59 s each on 16 vCPUs.", "Of these, the runs added for the analysis of the shells (methods run: r²SCAN) used 15 vCPU-minutes.", "Of these, the runs added for the analysis of the Fermi level (methods run: r²SCAN) used 16 vCPU-minutes.", "A calculation may also rest on runs that weren't added for it."]}}